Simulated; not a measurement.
{"formula": "NiIn3", "space_group": "Pnma", "property": "plasma frequency and Fermi velocity", "method": {"name": "r²SCAN", "program": "The DFT code and BoltzTraP2 26.3.1", "known_error": "In our tests on 28 metals, its plasma frequencies missed the measured ones by 13% in the median and were mostly too high, most of all in the magnets Fe and FeSn, at 1.7 and 2.6 times the measured."}, "notes": ["BoltzTraP2 interpolated the bands from 1944 irreducible k-points. The sums over the Fermi surface are at 300 K, without spin–orbit coupling. The plasma frequency is Drude's, unscreened. All electrons are taken to have one mean free path λ, which isn't calculated. Correlations that make electrons heavier are left out."], "values": {"plasma_frequency_eV": 5.11, "rms_fermi_velocity_1e5_m_per_s": 7.63, "resistivity_times_mean_free_path_1e-16_ohm_m2": 15.2, "lowest_plasma_frequency_eV": 4.75, "highest_plasma_frequency_eV": 5.51, "resistivity_times_mean_free_path_along_best_axis_1e-16_ohm_m2": 12.9, "resistivity_times_mean_free_path_along_worst_axis_1e-16_ohm_m2": 18.9}, "structure": {"cell": {"a": 7.142, "b": 8.106, "c": 5.518}, "sites": [["Ni", "4c", 0.136, 0.25, 0.0537], ["In", "4c", 0.493, 0.25, 0.9], ["In", "8d", 0.172, 0.5542, 0.8566]], "relaxed_in": "r²SCAN", "starting_structure": "a calculated one from the Alexandria database"}, "ground_state": {"method": "r²SCAN", "program": "dft", "energy_above_hull_meV_per_atom": 51, "magnetic_order": "none"}, "notes_on_the_results": {"notes": ["The plasma frequency is 5.51 eV along b, 5.05 along c and 4.75 along a, with a root mean square of 5.11. On their own k-mesh, these sums have 0.34 states per eV and atom at the Fermi level.", "The resistivity times λ is 12.9 × 10⁻¹⁶ Ω m² along b, 15.0 along c and 18.9 along a, with a harmonic mean of 15.2."]}, "run_times": {"this_property": ["r²SCAN single point with band energies, 10 runs (16 atoms, 144 k-points): from 12 s (bands at 54 k-points) to 65 s (bands at 972 k-points) on 16 vCPUs, summing to 6.5 min.", "BoltzTraP2, band interpolation and Boltzmann transport, 5 runs (16 atoms): from 7 s (9 bands, 120 irreducible k-points) to 25 s (8 bands, 1,944 irreducible k-points) on 4 vCPUs (Intel Xeon), summing to 61 s.", "Together these used 1.8 vCPU-hours."]}}